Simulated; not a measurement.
{"title": "Diffusion of Os through V₂N, by V vacancies", "series": ["Guests in V₂N, on the V site", "Os in conducting nitrides, on a metal's site"], "method": "Plane-wave PAW DFT in our DFT code, in a neutral periodic cell of the ideal crystal, of fixed size, at 0 K, with no zero-point energy or spin–orbit coupling. The learned potential PET-MAD-S 1.6 proposed starting structures, and gives none of the values. r²SCAN relaxed them with quicker settings: a 2×2×2 k-mesh, a smearing of 0.2 eV, coarser grids, larger cores for a host's late metals, and plane waves that fade out around 390 eV. r²SCAN's energies are single points at those structures, on a 6×6×6 mesh (interpolated from a coarser one) with that cutoff at 570 eV and a search for lower electronic and magnetic states, and are extrapolated from a smearing of 0.1 eV to none. PBEsol, RPBE and optB86b-vdW gave single points on the coarse mesh, with spin only where r²SCAN has moments and with those structures stretched to each one's own lattice, and take r²SCAN's correction for the mesh.", "search": "The potential found 23 forms and tried 71 paths between them. r²SCAN then made 16 relaxations, screened the saddles that could matter by single points, and made 10 climbing-image elastic bands, from bent starts. No saddle's vibrations were calculated. The search allows one vacancy, within 5.0 Å of the guest, and at most one host atom on a wrong site, so it leaves out clusters of vacancies. This is diffusion through the perfect lattice, while in a real film grain boundaries are often much faster.", "definitions": "The migration barrier is the highest saddle of the lowest path found on which the guest can travel without end, over the defect's lowest form. The pair has to travel as a whole, so the vacancy must also get round the guest, or leave it and come back. A binding energy is positive where the two attract. The activation energies are the highest saddle over the lone guest on its site, with and without the cost of making the vacancy, and hold at low temperature while few guests are paired. But where a vacancy costs less than the binding energy, most guests on these sites are paired in equilibrium, so the one with equilibrium vacancies counts from the pair, and equals the migration barrier. Clusters aren't allowed for. A guest that prefers another sort of site has to pay that difference too. A removed host atom goes to a reservoir at either of two limits. Each is where the host meets that pure element (body-centred cubic V; N₂ gas) or, if that comes first, where the other element's vacancies cost nothing. Each method has its own limits, which are named as in r²SCAN. These are outer bounds, which ignore antisites, the host's other compounds and any that the guest would form. A relaxation volume is by how much the defect would swell the crystal at a fixed shape (which the bulk modulus also assumes), and directions are on the conventional cell's three axes.", "known_errors": "Against measurements, the main method's activation energies with equilibrium vacancies, taken at a pure element's chemical potential or midway between the two and not at these records' narrower limits, were 51% off on average (2.25 eV, and at worst 101% too high, for Mo in MoSi₂) for 10 cases in TiC, ZrC, NbC, NiAl, MoSi₂, TiSi₂, CoSi₂ and TiN, and 9 were too high. That misses our mark for the values. The other functionals erred alike. The cell's size and the search's limits explain a part. The rest, which wasn't tested, is probably that real samples are off stoichiometry, and diffuse by clusters of defects or along boundaries. So diffusion in a real film may be many decades faster. The barrier wasn't checked apart from the other terms. In tests, a final mesh 1.6 times as dense moved 9 barriers by 0.01 eV on average (0.4% of their size, and 0.03 eV at most), and 21 vacancies' formation energies by 0.03 eV on average (1.4% of their size, and 0.13 eV at most). Cells of twice the size moved 14 barriers by 0.09 eV on average (3.0% of their size, and 0.39 eV at most), and 12 vacancies' formation energies by 0.07 eV on average (2.3% of their size, and 0.29 eV at most). VASP in our DFT code's place moved 7 barriers by 0.01 eV on average (0.3% of their size, and 0.02 eV at most), and 4 vacancies' formation energies by 0.01 eV on average (0.3% of their size, and 0.02 eV at most). The search can miss a lower path or form. Of 53 routes that a test searched again, twice as hard and with other potentials, 4 ended with a saddle or a resting form over 0.1 eV lower, and 2 with one that much higher, by up to 23% of the barrier. Binding energies are less sure in proportion. The denser mesh moved 7 of them by 0.03 eV on average (9% of their size, and 0.06 eV at most), and the larger cells moved 10 by 0.04 eV (10%, and 0.14 eV at most).", "host": {"name": "V₂N", "structure": "ε-Fe₂N type, a hexagonal metal with half its octahedral holes filled", "space_group": "P-31m (162)", "r²SCAN lattice constants, Å": [4.876, 4.876, 4.515], "r²SCAN bulk modulus, GPa": 287, "supercell": "108 sites, at least 10.75 Å from their images", "formation energy, eV per atom": {"r²SCAN": -1.1, "PBEsol": -1.12, "RPBE": -0.85, "optB86b-vdW": -1.09}, "r²SCAN mean Bader charges, e": {"V": 0.89, "N": -1.79}, "r²SCAN chemical potentials, in eV from the pure elements'": {"V-rich": {"V": 0.0, "N": -3.29}, "N-rich": {"V": -1.64, "N": 0.0}}}, "values": {"migration barrier, eV": {"r²SCAN": 2.94, "PBEsol": 3.11, "RPBE": 2.81, "optB86b-vdW": 2.91}, "vacancy's formation energy, eV": {"against pure V": {"r²SCAN": 2.77, "PBEsol": 3.0, "RPBE": 2.48, "optB86b-vdW": 2.88}, "V-rich": {"r²SCAN": 2.77, "PBEsol": 3.0, "RPBE": 2.48, "optB86b-vdW": 2.88}, "N-rich": {"r²SCAN": 1.13, "PBEsol": 1.32, "RPBE": 1.21, "optB86b-vdW": 1.24}}, "activation energy with equilibrium vacancies, eV": {"V-rich": {"r²SCAN": 5.17, "PBEsol": 5.58, "RPBE": 4.81, "optB86b-vdW": 5.28}, "N-rich": {"r²SCAN": 3.53, "PBEsol": 3.9, "RPBE": 3.53, "optB86b-vdW": 3.64}}, "binding energy of the lowest pair, eV": {"r²SCAN": 0.54, "PBEsol": 0.53, "RPBE": 0.48, "optB86b-vdW": 0.51}, "activation energy at a fixed concentration of vacancies, eV": {"r²SCAN": 2.4, "PBEsol": 2.58, "RPBE": 2.32, "optB86b-vdW": 2.4}, "r²SCAN binding energy of a pair 4.51 Å apart, partly with the quicker settings, eV": 0.04, "the path's highest hop that moves the guest": {"in which": "the guest moves 2.85 Å", "its top over the lowest pair, eV": {"r²SCAN": 2.94, "PBEsol": 3.11, "RPBE": 2.81, "optB86b-vdW": 2.91}}, "directions": "That barrier is for travel within the (0 0 1) plane or any equivalent. A vacancy that goes further than 5.0 Å from the guest wasn't tried, and might open more directions at that barrier.", "migration barrier in all three dimensions (an upper bound), eV": {"r²SCAN": 4.21, "PBEsol": 4.19, "RPBE": 3.98, "optB86b-vdW": 4.04}, "agreement": "r²SCAN, PBEsol, RPBE and optB86b-vdW put the migration barrier from 2.81 to 3.11 eV, a spread of 10% of r²SCAN's value."}, "rates": {"about": "Each is log₁₀ of a rate in s⁻¹, as ν exp(−E/kT) with that functional's energy. ν is 2.9 THz, the frequency in a sine-shaped well of the limiting hop's r²SCAN height, length and mass. That leaves out the entropy and the number of equivalent hops, which can add two or more decades, and an error of 0.1 eV is 0.75 decades at 400 °C.", "one pair's passages over the highest saddle": {"100 °C": {"r²SCAN": -27.2, "PBEsol": -29.6, "RPBE": -25.5, "optB86b-vdW": -26.8}, "400 °C": {"r²SCAN": -9.5, "PBEsol": -10.8, "RPBE": -8.6, "optB86b-vdW": -9.3}, "800 °C": {"r²SCAN": -1.3, "PBEsol": -2.1, "RPBE": -0.7, "optB86b-vdW": -1.2}}}, "the lowest form, in r²SCAN": {"form": "The guest is on a site of V, 0.06 Å from its centre. Empty site: V (2.8 Å from the guest).", "guest's nearest atoms' distances, Å": {"N": [2.02, 2.02, 2.02]}, "guest's Bader charge, e": -0.29, "guest's Bader volume, Å³": 17.6, "guest's moment, μB": 0.0, "relaxation volume, Å³": -1.5, "atoms around the guest (x y z from it, Å)": "N -0.81 1.41 1.19; N -0.82 -1.45 -1.15; N 1.67 -0.02 -1.15; V 2.40 1.40 0.07; V -2.41 -1.38 0.07; V 0.90 1.38 -2.25; V -1.64 -0.09 -2.25; V -0.06 -2.79 0.05; V 2.45 -1.34 0.05; V -1.63 -0.04 2.27; V 0.85 1.39 2.27; V -2.43 1.39 0.05; V 0.01 2.80 0.05; V 0.81 -1.41 2.30; N 1.61 -2.79 1.14; N 1.64 2.80 -1.10; N -3.24 -0.02 -1.10"}, "the highest saddle, in r²SCAN": {"on a hop in which": "the guest moves 2.85 Å", "guest's nearest atoms' distances, Å": {"N": [2.0, 2.24], "V": [2.3, 2.49, 2.58]}, "guest's Bader charge, e": -0.33, "guest's Bader volume, Å³": 19.2, "guest's moment, μB": 0.0, "relaxation volume, Å³": 1.6, "atoms around the guest (x y z from it, Å)": "N -0.87 -0.18 -1.79; N 1.58 -1.47 0.61; V 0.97 -0.26 2.07; V -2.43 -0.16 -0.54; V 2.54 -0.09 -0.42; N 1.64 1.28 -1.58; V -1.50 1.28 1.75; V -1.54 -1.47 1.79; V 0.80 -0.09 -2.73; N -0.79 2.78 0.69; N -0.77 -0.11 3.02; V 0.86 2.66 1.72; N -0.78 -2.96 -1.61; V -1.65 1.25 -2.81; V 0.81 -2.94 1.71"}, "path": {"about": "Energies here are r²SCAN's with the quicker settings, over form A, which is the lowest with the final ones. These hops can be repeated without end, and each round advances the guest by 2.44 Å along [1 1 0] on average.", "forms": {"A": {"energy, eV": 0.0, "form": "The guest is on a site of V, 0.06 Å from its centre. Empty site: V (2.8 Å from the guest)."}, "B": {"energy, eV": 0.18, "form": "The guest is on a site of V, 0.06 Å from its centre. Empty site: V (4.0 Å from the guest)."}, "C": {"energy, eV": 0.47, "form": "The guest is on a site of V, 0.06 Å from its centre. Empty site: V (4.9 Å from the guest)."}, "D": {"energy, eV": 0.46, "form": "The guest is on a site of V, 0.05 Å from its centre. Empty site: V (3.9 Å from the guest)."}, "E": {"energy, eV": 0.18, "form": "The guest is on a site of V, 0.13 Å from its centre. Empty site: V (2.8 Å from the guest)."}, "F": {"energy, eV": 0.23, "form": "The guest is on a site of V, 0.1 Å from its centre. Empty site: V (2.9 Å from the guest)."}, "G": {"energy, eV": 0.37, "form": "The guest is on a site of V, 0.05 Å from its centre. Empty site: V (2.8 Å from the guest)."}}, "hops": [{"from": "A", "to": "B", "in which": "an atom of V moves 2.76 Å", "top, eV": 2.54}, {"from": "B", "to": "C", "in which": "an atom of V moves 2.82 Å", "top, eV": 2.77}, {"from": "C", "to": "D", "in which": "an atom of V moves 2.64 Å", "top, eV": 2.5}, {"from": "D", "to": "E", "in which": "an atom of V moves 2.78 Å", "top, eV": 2.73}, {"from": "E", "to": "F", "in which": "an atom of V moves 2.65 Å", "top, eV": 2.58}, {"from": "F", "to": "G", "in which": "the guest moves 2.85 Å", "top, eV": 2.96}, {"from": "G", "to": "D", "in which": "an atom of V moves 2.64 Å", "top, eV": 2.6}, {"from": "D", "to": "C", "in which": "an atom of V moves 2.64 Å", "top, eV": 2.5}, {"from": "C", "to": "B", "in which": "an atom of V moves 2.82 Å", "top, eV": 2.77}, {"from": "B", "to": "A", "in which": "an atom of V moves 2.76 Å", "top, eV": 2.54}]}, "run_times": ["r²SCAN relaxation of the perfect supercell, in our DFT code (108 atoms): 55 s on 16 vCPUs (AMD EPYC).", "r²SCAN single points at the full cutoff, on the fine mesh with a search for lower electronic states, and on the coarse mesh, in our DFT code, 8 runs (107 to 108 atoms): 34 to 57 s each on one H100.", "single points in PBEsol, RPBE, optB86b-vdW, in our DFT code, 4 runs (107 to 108 atoms): 10 to 89 s each on one H100.", "relaxations of a reference crystal or molecule in each functional, in our DFT code, 8 runs (1 to 9 atoms): 5 to 78 s each on 8 vCPUs (AMD EPYC, AMD EPYC 9755).", "a search for forms and paths with the learned potential PET-MAD-S 1.6, which only proposes structures (107 atoms): 432 s on 8 vCPUs (Intel Xeon).", "a stretch of the search for the lowest path, which is many r²SCAN relaxations and elastic bands, in our DFT code (107 atoms): 560 s on one H100.", "a search for single sites' forms with the learned potential PET-MAD-S 1.6, which only proposes structures, 2 runs (107 to 108 atoms): 109 to 533 s each on 4 vCPUs (AMD EPYC).", "r²SCAN relaxations of one site, in our DFT code, 2 runs (107 to 108 atoms): 372 to 436 s each on 8 vCPUs (AMD EPYC, AMD EPYC 9755)."]}